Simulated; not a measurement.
{"formula": "AgGeBO4", "space_group": "I-4", "property": "relaxed structure and formation energy", "method": {"name": "r²SCAN", "program": "dft", "known_error": "On oxides and halides in our tests, it missed measured formation enthalpies by 0.07 eV per atom and volumes by 1% on average. Its competing phases and elements may have used one too. Put on one zero, their energies agreed within 0.13 meV per atom in nine of ten, but about one magnetic run in fifty ended in another state."}, "notes": ["A learned potential took the relaxation's first steps, and DFT finished it. No distortion of lower symmetry was looked for, except any that an order of spins or orbitals brings, so the crystal may be unstable against one.", "The hull is built from a list of measured and predicted phases of these elements, in the same method. Most of those were relaxed by a learned potential and then loosely by DFT, which in a few left the potential's cell as it was.", "In our tests the cohesive energies of 22 transition metals missed by 0.4 eV per atom on average, and a compound carries its elements' errors in proportion.", "Our list of phases has no other structure of this formula, so none was compared.", "r²SCAN puts Cu's and Ag's filled d levels too high, so such a compound's gap is typically 0.8 to 1.5 eV too narrow, and can close."], "values": {"formation_energy_eV_per_atom": -1.696, "energy_above_hull_meV_per_atom": 47, "cohesive_energy_eV_per_atom": 5.17, "band_gap_eV": 2.27, "gap_is_direct": false, "least_direct_gap_eV": 2.73, "density_g_per_cm3": 5.08, "volume_Å3_per_atom": 11.93, "magnetic_order": "none", "dimensions_of_bonding": 3, "is_polar": false, "nearest_neighbours_Å": {"B–O": 1.48, "Ge–O": 1.75, "Ag–O": 2.34}, "neighbours": {"Ag": "8 O (4 at 2.34 and 4 at 2.96 Å) [4 more O at 3.36 Å]", "Ge": "4 O at 1.75 Å [GeO₄ tetrahedron, angles 107 to 114°]", "B": "4 O at 1.48 Å", "O": "1 B at 1.48 Å, 1 Ge at 1.75 Å (B–O–Ge 137°) and 2 Ag at 2.34 and 2.96 Å"}, "shortest_distances_of_other_pairs_Å": {"Ag–B": 3.0, "Ag–Ge": 3.45}, "lowest_mixture_of_other_formulas": [{"formula": "Ag3B5O9", "space_group": "P2_12_12_1", "share_of_atoms": 0.486, "formation_energy_eV_per_atom": -1.956, "structure_is_from": "the Materials Project"}, {"formula": "GeO2", "space_group": "P4_2/mnm", "share_of_atoms": 0.386, "formation_energy_eV_per_atom": -1.818, "structure_is_from": "the Materials Project"}, {"formula": "Ag4GeO4", "space_group": "P4_2/n", "share_of_atoms": 0.129, "formation_energy_eV_per_atom": -0.717, "structure_is_by_analogy": true}], "energy_above_that_mixture_meV_per_atom": 47}, "structure": {"cell": {"a": 4.872, "c": 7.034}, "sites": [["Ag", "2a", 0, 0, 0], ["Ge", "2b", 0, 0, 0.5], ["B", "2c", 0, 0.5, 0.25], ["O", "8g", 0.1214, 0.2767, 0.3646]], "relaxed_in": "r²SCAN", "before_relaxation": {"source": "a calculated one from the Open Quantum Materials Database", "space_group": "I-4", "cell": {"a": 4.832, "c": 7.058}, "sites": [["Ag", "2a", 0, 0, 0], ["Ge", "2b", 0, 0, 0.5], ["B", "2c", 0, 0.5, 0.25], ["O", "8g", 0.1281, 0.2761, 0.3626]]}}, "notes_on_the_results": {"notes": ["Through its 8 O, Ag shares edges with 2 Ge and 4 B, and corners with 8 Ag and 4 Ge. Through its 4 O, Ge shares edges with 2 Ag, and corners with 4 Ag and 4 B. Through its 4 O, B shares edges with 4 Ag, and corners with 4 Ge.", "The formation energy is relative to fcc Ag, diamond Ge, α-rhombohedral B and O₂ molecules.", "The Ag₄GeO₄ in the mixture lies 17 meV per atom below a measured form, which is in space group P-1 (COD 8103406).", "No moments survive from a start with parallel spins.", "The band gap is indirect, from a point near k = (0.14, 0.64, 0) to Γ. The least direct gap lies at Γ. Here k is in the reciprocal axes of the conventional cell."]}, "run_times": {"relaxation_and_ground_state": ["The learned potential PET-MAD, first guess at the structure, which DFT may not use (7 atoms): 10 s on 4 vCPUs (Intel Xeon).", "r²SCAN single point, 2 runs (7 atoms): 8 s (5×5×5 k-mesh, spin-polarised) and 9 s (432 k-points) on 4 vCPUs (AMD EPYC).", "r²SCAN relaxation (7 atoms, 5×5×5 k-mesh, 5 steps): 8 s on 4 vCPUs (AMD EPYC).", "r²SCAN single point with band energies, 2 runs (7 atoms, 5×5×5 k-mesh): 7 s (bands at 28 k-points) and 11 s (bands at 88 k-points) on 4 vCPUs (AMD EPYC).", "Together these used 3.5 vCPU-minutes."]}}